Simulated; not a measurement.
{"formula": "PbGaO(BO3)", "space_group": "Pnma", "property": "Seebeck coefficient against doping and temperature", "of": {"carriers": "electrons"}, "method": {"name": "Boltzmann equation at a constant relaxation time, on HSE06's bands with spin–orbit coupling, as our own script fitted them to its levels and r²SCAN's", "program": "The DFT code and BoltzTraP2 26.3.1", "known_error": "In our only tests with gaps over 1 eV in r²SCAN, on three oxides and TiCoSb, whose gaps reach 2.2 eV, it fell short of all 14 measured coefficients, typically by a third. Our checks add no k-points between the lines that a note describes, so a value can occasionally be off by several times what they show, above all where many bands cross near an edge, as in a supercell."}, "notes": ["Each mass is that of one parabolic band with as many electrons and the same conductivity or Seebeck coefficient.", "The values without an axis are for grains of all orientations side by side.", "While one sign of carrier conducts, the coefficient depends on how the relaxation time changes with energy, and not on its length. The second set of values has scattering in proportion to the density of states, which in doped crystals missed measurements by more, nearly always falling short, and sometimes had the wrong sign.", "The highest power factor is sought among the dopings of 10¹⁷ to 10²¹ per cm³ that give the coefficient the carriers' own sign, and leave the Fermi level within 0.5 eV of the gap.", "Doping only moves the Fermi level in the static crystal's bands, which is crude at 10²¹ per cm³. Phonon drag and polarons are left out, and whether the crystal can be so doped or so heated isn't calculated.", "The remaining notes are on the crystal's structure and ground state.", "The gap in r²SCAN is typically 20 to 30% too narrow, by our tests.", "With spin–orbit coupling a gap in r²SCAN is usually too narrow, so it needn't be nearer the real one than the gap without."], "values": {"net_doping_per_cm3": [1e+18, 1e+19, 1e+20, 1e+21], "seebeck_coefficient_microvolt_per_K": {"300 K": [-624, -426, -233, -68], "600 K": [-700, -502, -305, -118], "900 K": [-740, -541, -344, -151]}, "seebeck_coefficient_with_scattering_by_density_of_states_microvolt_per_K": {"300 K": [-578, -381, -192, -51], "600 K": [-667, -469, -273, -100], "900 K": [-715, -517, -320, -135]}, "seebeck_coefficient_by_axis_microvolt_per_K": {"a": {"300 K": [-636, -438, -244, -75], "600 K": [-708, -509, -312, -120], "900 K": [-741, -542, -344, -146]}, "b": {"300 K": [-630, -432, -239, -70], "600 K": [-703, -505, -308, -118], "900 K": [-739, -540, -342, -146]}, "c": {"300 K": [-594, -396, -202, -45], "600 K": [-676, -478, -282, -119], "900 K": [-744, -546, -350, -179]}}, "conductivity_over_relaxation_time_1e18_per_ohm_m_s": {"300 K": [0.027, 0.27, 2.7, 21], "600 K": [0.023, 0.23, 2.2, 19], "900 K": [0.02, 0.2, 2.0, 18]}, "conductivity_over_relaxation_time_by_axis_1e18_per_ohm_m_s": {"a": {"300 K": [0.013, 0.13, 1.3, 12], "600 K": [0.012, 0.12, 1.2, 11], "900 K": [0.01, 0.1, 1.0, 9.4]}, "b": {"300 K": [0.053, 0.53, 5.2, 45], "600 K": [0.046, 0.46, 4.6, 40], "900 K": [0.041, 0.41, 4.0, 36]}, "c": {"300 K": [0.016, 0.16, 1.4, 7.5], "600 K": [0.01, 0.1, 0.98, 7.1], "900 K": [0.0085, 0.085, 0.83, 7.3]}}, "fermi_level_above_the_conduction_band_bottom_eV": {"300 K": [-0.13, -0.07, 0.0, 0.11], "600 K": [-0.31, -0.19, -0.07, 0.1], "900 K": [-0.51, -0.33, -0.15, 0.07]}, "conductivity_mass_in_electron_masses": {"300 K": [1.0, 1.0, 1.1, 1.3], "600 K": [1.2, 1.2, 1.3, 1.5], "900 K": [1.4, 1.4, 1.4, 1.6]}, "seebeck_mass_in_electron_masses": {"300 K": [2.8, 2.8, 2.7, 2.3], "600 K": [2.5, 2.5, 2.5, 2.2], "900 K": [2.2, 2.2, 2.2, 2.1]}, "highest_power_factor_over_relaxation_time_1e10_W_per_m_K2_s": {"300 K": 17, "600 K": 31, "900 K": 41}, "doping_at_that_power_factor_per_cm3": {"300 K": 3e+20, "600 K": 5e+20, "900 K": 7e+20}, "seebeck_coefficient_at_that_power_factor_microvolt_per_K": {"300 K": -161, "600 K": -174, "900 K": -179}, "gap_of_these_bands_eV": 4.15}, "structure": {"cell": {"a": 7.093, "b": 5.902, "c": 8.223}, "sites": [["Pb", "4c", 0.0692, 0.25, 0.3599], ["Ga", "4a", 0, 0, 0], ["B", "4c", 0.2761, 0.25, 0.7634], ["O", "4c", 0.1748, 0.25, 0.9063], ["O", "4c", 0.4004, 0.25, 0.3845], ["O", "8d", 0.1716, 0.5474, 0.1924]], "relaxed_in": "r²SCAN", "starting_structure": "a measured one from the Crystallography Open Database"}, "ground_state": {"method": "r²SCAN", "program": "dft", "energy_above_hull_meV_per_atom": 0, "magnetic_order": "none"}, "notes_on_the_results": {"notes": ["The bands are r²SCAN's, corrected by a fit to HSE06's own levels at 36 k-points. Near the edges the fit misses a point that is left out of it by about 8 meV, on average.", "The bands have a gap of 4.15 eV, against a gap of 3.51 eV in r²SCAN with spin–orbit coupling.", "Within 0.3 eV of their bottom, the conduction bands have minima at a point near k = (0, 0.25, 0.27) (4 valleys). Here k is in the reciprocal axes of the conventional cell. Valleys with a barrier of under 15 meV between them count as one. Where two bands cross, the interpolation can make the crossing look like a valley.", "The sums count the calculated bands' states within 1.2 eV of the band edges, with BoltzTraP2's limit on the Fermi function's argument (fd._FD_XMAX) set to 60. For the second set, our script finds the mean squared velocity at each energy in bins of 0.005 meV, on up to eight randomly shifted k-meshes.", "BoltzTraP2 interpolated the bands from 563 k-points that symmetry leaves distinct, and misses further points near the edges by about 1 meV. The crystal's lattice planes lie up to 8.2 Å apart, so each k-point near a band edge was put on a line of 12 across the zone, at right angles to those planes. As a check, the sums were repeated with lines of half as many, and with a Fourier series that is smoother from one line to the next, each time with other random shifts. That changes the given tables of Seebeck coefficients and conductivities by 1% or less, with a coefficient's size taken as at least 86 μV/K and at most 500."]}, "run_times": {"this_property": ["r²SCAN+SOC single point with band energies, 9 runs (28 atoms, 36 k-points): from 43 s (bands at 3 k-points) to 65 s (bands at 30 k-points) on 16 vCPUs (Intel Xeon), summing to 8.1 min.", "Gaussian-process model of a hybrid's correction to the bands, 3 runs: 1 to 3 s each on 4 vCPUs, summing to 6 s.", "HSE06+SOC single point with band energies, 4 runs (28 atoms, 12 k-points, light settings): from 1.9 min (bands at 6 k-points) to 2.9 min (bands at 9 k-points) on 32 vCPUs (Intel Xeon), summing to 9.3 min.", "r²SCAN+SOC single point with band energies, 4 runs (28 atoms, 36 k-points): from 93 s to 3.0 min (both of those: bands at 64 k-points) on 16 vCPUs (Intel Xeon), summing to 8.2 min.", "BoltzTraP2, band interpolation and Boltzmann transport, 3 runs (28 atoms, 12 bands): from 15 s (395 irreducible k-points) to 21 s (563 irreducible k-points) on 4 vCPUs (AMD EPYC), summing to 56 s.", "BoltzTraP2, band interpolation and search for valleys (28 atoms, 12 bands, 314 irreducible k-points): 3 s on 4 vCPUs (AMD EPYC).", "Together these used 9.4 vCPU-hours."]}}